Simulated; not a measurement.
{"material": "Mo₀.₅W₀.₅Te₂ on MoS₂", "family": "stacked monolayers of transition-metal dichalcogenides", "design": {"first": "MoS2", "second": "Mo0.5W0.5Te2"}, "what": "The band offsets of one monolayer on another. The barrier for an electron is the second sheet's conduction edge less the first's, and for a hole the first's valence edge less the second's. Where a sheet's two faces are of different elements, the one named last faces the other sheet. A polar sheet's free structure may be given either way up. No sheet's stability was tested. Structures are Cartesian, in Å.", "method": "Each free sheet is relaxed in r²SCAN+rVV10 within its structure type, after a rough relaxation in PBEsol. Its band edges against the vacuum are HSE06's, with r²SCAN's shift by spin–orbit coupling. A slightly strained common cell, relaxed in r²SCAN+rVV10, adds the dipole that joining makes. It stands for a twisted or incommensurate stack, on which the spacing and binding depend. The sheets' mixing of states and screening of each other are left out, as are excitons, and an alloy is one ordered cell. All is in VASP, without spin polarisation.", "check_against_measurements": {"summary": "Five measured barriers for electrons, all between dichalcogenides of Mo, W or Pt, were missed by 0.07 eV on average, and the difference between two that share a sheet by 0.13 eV, against 0.29 for predicting no change. Three are differences of excitons' energies that neglect their binding, so are probably too small (Baranowski 2017, Catanzaro 2023, Zhao 2024), one is converted from a valence offset (Li 2021, with Goryca 2019's gaps), and the only one from tunnelling spectra was missed by 0.26 eV (Zhang 2025). No polar sheet, no sheet of Zr, Hf or Pd, and no gap or binding energy was checked.", "properties": {"barrier for electrons": {"bar": "missed, with only five measured junctions and four independent changes, where it asks for six of each (their error in a change was 0.13 eV, against 0.29 for predicting none)", "least_change_taken_as_resolved": "0.3 eV"}}, "failed": {"barrier for holes": "an error in a change of 1.12 eV, against a bar of 0.35 and 1.07 for predicting no change, mostly through three doubtful measurements among nine"}}, "warnings": ["The telluride alloy is in its prismatic form. Grown crystals with over about 8% of W are distorted semimetals instead (Rhodes et al., arXiv:1610.02480)."], "first": {"name": "MoS2", "formula": "MoS2", "structure_type": "trigonal prisms, like MoS₂", "edges_against_the_facing_vacuum_eV": {"r2SCAN": {"valence": -6.111, "conduction": -4.344}, "HSE06": {"valence": -6.361, "conduction": -4.207}, "HSE06_with_spin_orbit_shift": {"valence": -6.286, "conduction": -4.212}}, "edges_in_this_cell's_zone": ["K", "K"], "gap_eV": 2.074, "least_direct_gap_eV": 2.074, "vacuum_rise_from_far_to_facing_side_eV": 0.0, "before_relaxing": {"symbols": ["S", "Mo", "S"], "cell": [[3.1571, 0.0, 0.0], [-1.57855, 2.734129, 0.0], [0.0, 0.0, 17.153204]], "positions": [[-0.0, 1.822753, 7.0], [0.0, 0.0, 8.576602], [-0.0, 1.822753, 10.153204]]}, "relaxed": {"symbols": ["S", "Mo", "S"], "cell": [[3.174149, 0.0, 0.0], [-1.587075, 2.748894, 0.0], [0.0, 0.0, 17.111484]], "positions": [[-0.0, 1.832596, 7.0], [-0.0, 0.0, 8.555742], [-0.0, 1.832596, 10.111484]]}}, "second": {"name": "Mo0.5W0.5Te2", "formula": "MoWTe4", "structure_type": "trigonal prisms, with the metals ordered in a 2×2 cell", "edges_against_the_facing_vacuum_eV": {"r2SCAN": {"valence": -4.936, "conduction": -3.776}, "HSE06": {"valence": -5.115, "conduction": -3.632}, "HSE06_with_spin_orbit_shift": {"valence": -4.917, "conduction": -3.631}}, "edges_in_this_cell's_zone": ["K", "K"], "gap_eV": 1.286, "least_direct_gap_eV": 1.286, "vacuum_rise_from_far_to_facing_side_eV": 0.0, "before_relaxing": {"symbols": ["Te", "Mo", "Te", "Te", "Mo", "Te", "Te", "W", "Te", "Te", "W", "Te"], "cell": [[7.1788, 0.0, 0.0], [-3.5894, 6.217023, 0.0], [0.0, 0.0, 17.58497]], "positions": [[0.0, 2.072341, 7.0], [0.0, 0.0, 8.792485], [0.0, 2.072341, 10.58497], [-1.7947, 5.180853, 7.0], [-1.7947, 3.108512, 8.792485], [-1.7947, 5.180853, 10.58497], [3.5894, 2.072341, 7.0], [3.5894, 0.0, 8.792485], [3.5894, 2.072341, 10.58497], [1.7947, 5.180853, 7.0], [1.7947, 3.108512, 8.792485], [1.7947, 5.180853, 10.58497]]}, "relaxed": {"symbols": ["Te", "Mo", "Te", "Te", "Mo", "Te", "Te", "W", "Te", "Te", "W", "Te"], "cell": [[7.086138, -5.8e-05, 0.0], [-3.543119, 6.136863, 0.0], [0.0, 0.0, 17.595592]], "positions": [[-0.000896, 2.045103, 7.0], [0.002971, 0.001715, 8.797796], [-0.000896, 2.045103, 10.595592], [-1.772456, 5.113535, 7.0], [-1.768588, 3.070147, 8.797796], [-1.772456, 5.113535, 10.595592], [3.544124, 2.046201, 7.002349], [-0.003405, 6.134897, 8.797796], [3.544124, 2.046201, 10.593243], [1.772564, 5.114632, 7.002349], [1.768154, 3.066465, 8.797796], [1.772564, 5.114632, 10.593243]]}}, "alignment": "type II, with electrons in MoS₂ and holes in Mo₀.₅W₀.₅Te₂, 0.82 eV apart", "barriers_from_first_into_second_eV": {"electron": 0.47, "hole": -1.258}, "stack": {"principal_strains": [[-0.0165, -0.0165], [0.0174, 0.0174]], "spacing_A": 3.631, "rigid_binding_meV_per_A2": 17.61, "rise_of_second_sheet_by_the_dipole_eV": -0.111, "before_relaxing": {"symbols": ["S", "Mo", "S", "S", "Mo", "S", "S", "Mo", "S", "S", "Mo", "S", "S", "Mo", "S", "S", "Mo", "S", "S", "Mo", "S", "S", "Mo", "S", "S", "Mo", "S", "S", "Mo", "S", "S", "Mo", "S", "S", "Mo", "S", "S", "Mo", "S", "S", "Mo", "S", "S", "Mo", "S", "S", "Mo", "S", "Te", "Mo", "Te", "Te", "Mo", "Te", "Te", "W", "Te", "Te", "W", "Te", "Te", "Mo", "Te", "Te", "Mo", "Te", "Te", "W", "Te", "Te", "W", "Te", "Te", "Mo", "Te", "Te", "Mo", "Te", "Te", "W", "Te", "Te", "W", "Te"], "cell": [[12.486837, 0.0, 0.0], [-6.243419, 10.814017, 0.0], [0.0, 0.0, 24.199076]], "positions": [[0.0, 1.802336, 7.0], [0.0, 0.0, 8.555742], [0.0, 1.802336, 10.111484], [-1.560855, 4.505841, 7.0], [-1.560855, 2.703504, 8.555742], [-1.560855, 4.505841, 10.111484], [-3.121709, 7.209345, 7.0], [-3.12171, 5.407009, 8.555742], [-3.121709, 7.209345, 10.111484], [-4.682564, 9.912849, 7.0], [-4.682564, 8.110513, 8.555742], [-4.682564, 9.912849, 10.111484], [3.121709, 1.802336, 7.0], [3.121709, 0.0, 8.555742], [3.121709, 1.802336, 10.111484], [1.560855, 4.505841, 7.0], [1.560854, 2.703504, 8.555742], [1.560855, 4.505841, 10.111484], [-0.0, 7.209345, 7.0], [-0.0, 5.407009, 8.555742], [-0.0, 7.209345, 10.111484], [-1.560855, 9.912849, 7.0], [-1.560855, 8.110513, 8.555742], [-1.560855, 9.912849, 10.111484], [6.243419, 1.802336, 7.0], [6.243418, 0.0, 8.555742], [6.243419, 1.802336, 10.111484], [4.682564, 4.505841, 7.0], [4.682564, 2.703504, 8.555742], [4.682564, 4.505841, 10.111484], [3.121709, 7.209345, 7.0], [3.121709, 5.407009, 8.555742], [3.121709, 7.209345, 10.111484], [1.560854, 9.912849, 7.0], [1.560854, 8.110513, 8.555742], [1.560854, 9.912849, 10.111484], [9.365128, 1.802336, 7.0], [9.365128, 0.0, 8.555742], [9.365128, 1.802336, 10.111484], [7.804273, 4.505841, 7.0], [7.804273, 2.703504, 8.555742], [7.804273, 4.505841, 10.111484], [6.243418, 7.209345, 7.0], [6.243418, 5.407009, 8.555742], [6.243418, 7.209345, 10.111484], [4.682564, 9.912849, 7.0], [4.682563, 8.110513, 8.555742], [4.682564, 9.912849, 10.111484], [5.513882, 1.972337, 17.199076], [6.549928, 3.774673, 15.40128], [5.513882, 1.972337, 13.603484], [-0.729537, 9.181681, 17.199076], [6.549928, 0.17, 15.40128], [-0.729537, 9.181681, 13.603484], [2.38988, 3.774673, 17.196727], [-2.807768, 9.181681, 15.40128], [2.38988, 3.774673, 13.605833], [2.389881, 0.17, 17.196727], [3.435651, 1.972336, 15.40128], [2.389881, 0.17, 13.605833], [-0.729537, 5.577009, 17.199076], [0.30651, 7.379345, 15.40128], [-0.729537, 5.577009, 13.603484], [-0.729536, 1.972336, 17.199076], [0.306509, 3.774673, 15.40128], [-0.729536, 1.972336, 13.603484], [8.633299, 7.379345, 17.196727], [9.679069, 1.972336, 15.40128], [8.633299, 7.379345, 13.605833], [8.6333, 3.774673, 17.196727], [-2.807767, 5.577009, 15.40128], [8.6333, 3.774673, 13.605833], [5.513882, 9.181682, 17.199076], [12.793347, 0.17, 15.40128], [5.513882, 9.181682, 13.603484], [5.513882, 5.577009, 17.199076], [6.549927, 7.379345, 15.40128], [5.513882, 5.577009, 13.603484], [8.633299, 0.17, 17.196727], [3.43565, 5.577009, 15.40128], [8.633299, 0.17, 13.605833], [2.389881, 7.379345, 17.196727], [3.435651, 9.181681, 15.40128], [2.389881, 7.379345, 13.605833]]}, "relaxed": {"symbols": ["S", "Mo", "S", "S", "Mo", "S", "S", "Mo", "S", "S", "Mo", "S", "S", "Mo", "S", "S", "Mo", "S", "S", "Mo", "S", "S", "Mo", "S", "S", "Mo", "S", "S", "Mo", "S", "S", "Mo", "S", "S", "Mo", "S", "S", "Mo", "S", "S", "Mo", "S", "S", "Mo", "S", "S", "Mo", "S", "Te", "Mo", "Te", "Te", "Mo", "Te", "Te", "W", "Te", "Te", "W", "Te", "Te", "Mo", "Te", "Te", "Mo", "Te", "Te", "W", "Te", "Te", "W", "Te", "Te", "Mo", "Te", "Te", "Mo", "Te", "Te", "W", "Te", "Te", "W", "Te"], "cell": [[12.486837, 0.0, 0.0], [-6.243419, 10.814017, 0.0], [0.0, 0.0, 24.33165]], "positions": [[0.000661, 1.803094, 7.0], [-0.000311, -0.000735, 8.572332], [0.004652, 1.801006, 10.142554], [-1.560221, 4.504801, 7.000865], [10.926924, 2.70273, 8.574267], [-1.562972, 4.503233, 10.14988], [-3.121072, 7.21014, 7.000184], [9.364851, 5.406277, 8.572389], [-3.116909, 7.207982, 10.142836], [-4.681953, 9.91179, 7.000852], [-4.681635, 8.109723, 8.574313], [-4.684647, 9.910347, 10.149748], [3.12201, 1.802428, 7.00087], [3.119984, 0.000588, 8.574447], [3.122966, 1.802863, 10.153779], [1.559405, 4.505737, 7.000616], [1.562165, 2.704352, 8.573767], [1.557176, 4.509352, 10.146917], [0.000294, 7.20941, 7.000884], [-0.001756, 5.407588, 8.574556], [0.001229, 7.209959, 10.153751], [-1.562282, 9.912727, 7.000591], [-1.559489, 8.111431, 8.573833], [-1.564564, 9.91639, 10.146968], [6.24408, 1.803092, 7.0], [6.243106, -0.000737, 8.572329], [6.24807, 1.801004, 10.142556], [4.683198, 4.504803, 7.000867], [4.683506, 2.702732, 8.574273], [4.680446, 4.503235, 10.149879], [3.122347, 7.210139, 7.000183], [3.121434, 5.406275, 8.572397], [3.126509, 7.207981, 10.142837], [1.561463, 9.911791, 7.000851], [1.561783, 8.109725, 8.574317], [1.558771, 9.910348, 10.14975], [9.36543, 1.802429, 7.000871], [9.363401, 0.000591, 8.574446], [9.366386, 1.802863, 10.153779], [7.802822, 4.505739, 7.000616], [7.805585, 2.704351, 8.573762], [7.800594, 4.509354, 10.146918], [6.243715, 7.209407, 7.000887], [6.241661, 5.407589, 8.574555], [6.244649, 7.209958, 10.153749], [4.681136, 9.912728, 7.000589], [4.683933, 8.111427, 8.573837], [4.678854, 9.916392, 10.146968], [5.513077, 1.972404, 17.331632], [6.548944, 3.775384, 15.553904], [5.506898, 1.973361, 13.780214], [-0.731103, 9.1822, 17.331423], [6.54927, 0.169623, 15.553637], [-0.72742, 9.177482, 13.777011], [2.390669, 3.775435, 17.328072], [-2.806323, 9.181775, 15.553076], [2.394381, 3.771007, 13.780218], [2.390463, 0.169413, 17.328023], [3.435508, 1.972091, 15.557331], [2.393527, 0.172578, 13.778158], [-0.731075, 5.576693, 17.331648], [0.304733, 7.378905, 15.557726], [-0.728257, 5.579903, 13.774896], [-0.730345, 1.972404, 17.331632], [0.305526, 3.775388, 15.553899], [-0.736522, 1.97336, 13.780212], [-3.851941, 7.379479, 17.328497], [9.678925, 1.972094, 15.557333], [-3.85821, 7.380216, 13.783328], [8.634088, 3.775451, 17.328074], [-2.805665, 5.577489, 15.553426], [8.637799, 3.771005, 13.780219], [5.512315, 9.182201, 17.331427], [0.305852, 0.169631, 15.553638], [5.515998, 9.177482, 13.777006], [5.512342, 5.576691, 17.33165], [6.548154, 7.378906, 15.557725], [5.515161, 5.579901, 13.774895], [8.63388, 0.169415, 17.328023], [3.437744, 5.577492, 15.553425], [8.636944, 0.17258, 13.778159], [2.391474, 7.379478, 17.328495], [3.437089, 9.181775, 15.553072], [2.385192, 7.380219, 13.783329]]}}, "run_times": ["r²SCAN+rVV10 relaxation of a free sheet in VASP, on 10×10 k-points (3 atoms): 214 s on 16 vCPUs (AMD EPYC).", "r²SCAN and HSE06 bands of a free sheet in VASP, on 18×18 k-points (3 atoms): 207 s on 16 vCPUs (AMD EPYC).", "r²SCAN bands of a free sheet with spin–orbit coupling in VASP, on 36×36 k-points (3 atoms): 238 s on 16 vCPUs (AMD EPYC).", "r²SCAN+rVV10 relaxation of a free sheet in VASP, on 5×5 k-points (12 atoms): 1,898 s on 16 vCPUs (Intel Xeon).", "r²SCAN and HSE06 bands of a free sheet in VASP, on 6×6 k-points (12 atoms): 557 s on 60 vCPUs (Intel Xeon).", "r²SCAN bands of a free sheet with spin–orbit coupling in VASP, on 6×6 k-points (12 atoms): 683 s on 60 vCPUs (Intel Xeon).", "r²SCAN+rVV10 search for the stack's spacing in VASP, on 2×2 k-points (84 atoms): 1,318 s on 60 vCPUs (Intel Xeon).", "r²SCAN+rVV10 relaxation of the stack in VASP, on 2×2 k-points (84 atoms): 997 s on 60 vCPUs (Intel Xeon).", "r²SCAN+rVV10 energy and dipole of the stack in VASP, on 2×2 k-points (84 atoms): 885 s on 60 vCPUs (AMD EPYC).", "r²SCAN+rVV10 energy and dipole of the stack's lower sheet in VASP, on 2×2 k-points (48 atoms): 345 s on 60 vCPUs (Intel Xeon).", "r²SCAN+rVV10 energy and dipole of the stack's upper sheet in VASP, on 2×2 k-points (36 atoms): 1,195 s on 60 vCPUs (Intel Xeon)."]}